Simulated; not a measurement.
{"subject": "Segregation of N as an interstitial to the coherent interface of C54 TiSi2(001) with O-terminated α-quartz SiO2(0001)", "series": ["Guests as interstitials at the coherent interface of C54 TiSi2(001) with O-terminated α-quartz SiO2(0001), in which the guest changes", "N as an interstitial at the interfaces of TiSi2 (C54), in which the other material or the faces that meet changes"], "method": "Plane-wave PAW r²SCAN, at a cutoff of 540 eV, with no spin–orbit coupling, zero-point energy or entropy. The periodic cell has 108 sites and one guest for every 0.59 nm² of the interface, 8.2 Å from its images. Its size is fixed, and its second interface, whose atoms are held, is 12.8 Å away across the TiSi2. The learned potential PET-MAD proposed forms at the interface from 66 starts. r²SCAN relaxed 6 of those forms, mostly the likeliest to be lowest. The perfect crystal, in a cell of 96 sites, was searched likewise. The potential also started the guest on the host's sites, with that atom pushed into a hole or onto the face, and in further holes. Forms that DFT found lower from those are included. Throughout, the perfect crystal included, the guest is an added atom. It may prefer another sort of site, which isn't compared here. A guest beside a vacancy wasn't tried, and a large one may lie lower there. Nor was it tried on the sites of the SiO2 or inside that, where it may lie lower. Relaxations ran to 0.015 eV/Å, looser than the program's default, on 6 k-points with a Gaussian smearing of 0.25 eV. Each energy is a single point on 41 k-points, at a smearing of 0.15 eV, with a search for lower electronic states, extrapolated to no smearing. In those the program solves a few k-points and interpolates to the rest, which isn't its default, and the search's trials take a coarser mesh. The other cells' meshes are about as dense. The other methods are such single points on r²SCAN's lowest structures, scaled to their own volume of TiSi2: PBEsol (510 eV, lengths × 0.996) and RPBE (510 eV, lengths × 1.0114). Neighbours are an element's atoms up to 1.25 times as far as its nearest. A segregation energy is a form's energy less that of the guest's lowest form in the perfect crystal, so a negative one means that the interface binds it. Whether the guest would dissolve or precipitate isn't tested.", "known_errors": "In our tests on 6 cases at interfaces, twice the area moved the lowest segregation energy by 0.04 eV on average (8% of the mean size, and at most 0.11 eV), and the change in the work of separation by 0.07 eV on average (8% of the mean size, and at most 0.18 eV). Harder searches on other potentials found a form over 0.05 eV lower, in the bulk or at the interface, in none of 20 random cases, and on the faces in 4 of 20. None of those tests had a compound wire or SiO2. An added guest in a conducting compound has many forms. ", "lab_check": "Too few measurements could be compared to pass or fail our segregation energies at interfaces. Against the only one, a loosely measured enthalpy at Al's interface with Al₂O₃, r²SCAN bound the guest too weakly, by 57% of the measured size.", "clean_interface": {"method": "r²SCAN", "surface_cells_of_wire_and_partner": [1, 1], "angle_between_their_shortest_lattice_vectors_deg": 0.1, "wire_strain_percent": 0, "partner_principal_strains_percent": [-2.9, -3.4], "wire_thickness_A": 12.8, "partner_thickness_A": 11.4, "wire_atoms_in_a_full_layer": 9, "wire_atoms_added_at_the_interface": -6, "wires_outer_layers": [{"atoms": 3, "spacing_from_the_partners_first_layer_A": 0.36}, {"atoms": 9, "spacing_from_the_partners_first_layer_A": 2.23}], "pairs_across_the_interface": {"Si-O": {"shortest_A": 1.65, "within_2.12_A": {"pairs_per_nm2": 6.8, "mean_A": 1.7}}, "Si-Si": {"shortest_A": 2.88}, "Ti-O": {"shortest_A": 1.94, "within_2.71_A": {"pairs_per_nm2": 11.9, "mean_A": 2.22}}, "Ti-Si": {"shortest_A": 2.91, "within_3.25_A": {"pairs_per_nm2": 3.4, "mean_A": 3.07}}}, "work_of_separation_J_m2": 6.42, "parted_face": "The faces keep the interface's own arrangement or number of atoms, so they aren't both perfect.", "work_of_adhesion_against_a_perfect_face_J_m2": 6.09, "work_of_parting_one_layer_within_the_wire_J_m2": 3.26, "bonds_that_the_partners_bare_face_formed_A": {"O-O": [1.61, 1.61, 1.61]}, "found_by": "learned potentials' searches over translations and the number of the wire's formula units, with the lowest forms relaxed in r²SCAN. The orientation and termination were chosen, and the interface was kept sharp."}, "in_the_perfect_crystal": [{"form": "interstitial", "r²SCAN": {"nearest_site_of_the_clean_cell_A": 1.45, "guest_to_neighbours_A": {"Si": [1.74, 1.74], "Ti": [1.88, 2.3, 2.3]}, "guest_Voronoi_volume_A3": 9.1, "largest_move_of_the_host_A": 0.33, "guest_Bader_charge_e": -2.22}}, {"form": "interstitial", "r²SCAN": {"nearest_site_of_the_clean_cell_A": 1.62, "guest_to_neighbours_A": {"Si": [1.82, 1.84, 1.91], "Ti": [1.89, 2.32]}, "guest_Voronoi_volume_A3": 8.6, "largest_move_of_the_host_A": 0.32, "guest_Bader_charge_e": -2.31, "above_the_lowest_eV": 0.63}}], "at_the_interface": [{"form": "interstitial, on the plane", "such_places_per_nm2": 1.7, "r²SCAN": {"nearest_site_of_the_clean_cell_A": 1.32, "guest_to_neighbours_A": {"Si": [1.7, 1.75], "Ti": [1.99, 2.33]}, "guest_Voronoi_volume_A3": 10.7, "largest_move_of_the_host_A": 0.47, "guest_Bader_charge_e": -2.2, "segregation_energy_eV": -2.41}}, {"form": "interstitial, 0.7 Å from the plane", "such_places_per_nm2": 1.7, "r²SCAN": {"nearest_site_of_the_clean_cell_A": 1.25, "guest_to_neighbours_A": {"Si": [1.73, 1.74, 1.84], "Ti": [2.37, 2.4]}, "guest_Voronoi_volume_A3": 10.1, "largest_move_of_the_host_A": 0.52, "guest_Bader_charge_e": -2.41, "segregation_energy_eV": -1.79}}, {"form": "interstitial, 0.6 Å from the plane", "such_places_per_nm2": 1.7, "r²SCAN": {"nearest_site_of_the_clean_cell_A": 1.5, "guest_to_neighbours_A": {"Si": [1.76, 1.79], "Ti": [2.03, 2.34, 2.45]}, "guest_Voronoi_volume_A3": 11.5, "largest_move_of_the_host_A": 0.46, "guest_Bader_charge_e": -2.14, "segregation_energy_eV": -1.66}}, {"form": "interstitial, on the plane", "such_places_per_nm2": 1.7, "r²SCAN": {"nearest_site_of_the_clean_cell_A": 1.5, "guest_to_neighbours_A": {"Si": [1.72, 1.81], "Ti": [2.2, 2.21]}, "guest_Voronoi_volume_A3": 11.6, "largest_move_of_the_host_A": 1.08, "guest_Bader_charge_e": -2.17, "segregation_energy_eV": -1.64}}, {"form": "interstitial, 0.5 Å from the plane", "such_places_per_nm2": 1.7, "r²SCAN": {"nearest_site_of_the_clean_cell_A": 1.32, "guest_to_neighbours_A": {"Si": [1.8, 1.8, 1.88], "Ti": [2.26]}, "guest_Voronoi_volume_A3": 12.3, "largest_move_of_the_host_A": 0.51, "guest_Bader_charge_e": -2.33, "segregation_energy_eV": -1.64}}, {"form": "interstitial, 1.1 Å from the plane", "such_places_per_nm2": 1.7, "r²SCAN": {"nearest_site_of_the_clean_cell_A": 1.51, "guest_to_neighbours_A": {"Si": [1.72, 1.72], "Ti": [2.25, 2.39, 2.39]}, "guest_Voronoi_volume_A3": 12.0, "largest_move_of_the_host_A": 0.36, "guest_Bader_charge_e": -2.28, "segregation_energy_eV": -1.55}}], "lowest_form": {"segregation_energy_eV": {"r²SCAN": -2.41, "PBEsol": -2.1, "RPBE": -2.26}, "agreement": "The methods agree on the sign. In r²SCAN, PBEsol and RPBE the interface binds the guest. They span 0.31 eV, or 13% of the largest."}, "cohesion": {"method": "The cell is parted between its two materials by 13 Å of vacuum, with a dipole correction, and relaxed. The change in the work of separation is the guest's energy on the faces less that in its lowest form at the interface (Rice and Wang's measure), so a positive one strengthens it and a negative one embrittles it. This is ideal brittle parting, with no plasticity, and it matters only as far as the guest gathers there. r²SCAN relaxed 5 of the potential's forms on the faces. The two materials stay joined at the cell's second interface.", "lab_check": "This sort missed its lab check, of the sign of a guest's effect on adhesion. With the guest in the lowest form that counted on either face, r²SCAN (in some cases r²SCAN+rVV10) had the right sign in 12 of 13 cases where it lowers a measured adhesion, and in 6 of 11 where it raises one (3 of 11 before we found values on oxides' faces unsound, and stopped counting them). With the guest kept on the wire's face those were 9 of 13 and 9 of 11. Most of the measurements are loose, and a bare face can be far more reactive than a real one.", "doubts": ["The bare oxygen-rich face is far more reactive than a real one, and the lowest way of pairing its oxygens wasn't searched for.", "Some of these results are doubtful; see the notes after them."], "with_the_guest_on_the_face_of_the_wire": {"form": "added, in the outermost plane of the face of TiSi2", "r²SCAN": {"guest_to_neighbours_A": {"Si": [1.78], "Ti": [1.84, 1.99]}, "largest_move_of_the_host_A": 0.48, "guest_Bader_charge_e": -1.75, "change_in_work_function_eV": -0.07, "segregation_energy_eV": -2.56}, "change_in_work_of_separation_eV_per_guest": {"r²SCAN": -0.14, "PBEsol": -0.47, "RPBE": -0.38}, "at_this_coverage": {"r²SCAN": {"J_m2": -0.04, "percent_of_the_clean_work": -0.6}}, "agreement": "The methods agree on the sign. In r²SCAN, PBEsol and RPBE it lowers the work of this parting, which may not be the easiest. They span 0.33 eV, or 70% of the largest."}, "with_the_guest_on_the_face_of_the_other_material": "No value is given. That parting may be the easier one.", "notes_on_the_results": {"doubts": ["In r²SCAN, on the faces, the cell without the guest is magnetic, which may be an artefact.", "The clean TiSi2 parts more easily within itself, so this isn't where the joint would break, and its own atoms may also gain by staying on the other face.", "So its faces are metastable, and the value of a guest that disturbs them is unsure by up to about 1.6 eV."]}}, "structure": {"about": "The lowest form at the interface, relaxed in r²SCAN, in Å, from the guest outwards. The interface is normal to z.", "cell": [[7.115, 4.132, 0.0], [-7.158, 4.132, 0.0], [-1.769, 0.437, 24.259]], "atoms": "N 0.00 0.00 0.00; Si 0.79 1.43 0.46; Si -0.76 0.16 -1.57; Ti -0.92 -1.68 0.55; Ti 1.60 -1.05 -1.32; O 1.63 1.06 1.81; O 2.13 -1.37 0.85; O -0.29 2.66 0.85; O -1.31 -0.41 2.62; Si 1.75 2.00 -1.50; Si -0.64 -2.51 -1.68; Si 2.10 -0.44 2.22; O -2.80 -1.25 0.73; Ti -2.98 -1.13 -1.39; Ti -0.64 3.17 -1.42; Si 0.55 -0.34 -3.57; O 1.08 -1.09 3.29; Si -2.88 -0.48 2.16; O -0.77 -3.16 1.68; Si -2.95 1.91 -1.44; Si -0.39 -0.87 3.92; O -3.57 0.93 1.79; Ti -1.84 1.06 -3.56; Si -0.33 3.67 2.17; Si 0.55 2.47 -3.60; Si -1.83 -1.72 -3.64; Si -4.22 1.35 0.32; Si 4.25 0.28 -1.54; O 3.56 -0.34 2.82; O -1.23 2.99 3.33; Ti 2.91 1.05 -3.55; Ti 0.64 -3.10 -3.65; Si 2.96 -1.69 -3.53; O -3.62 -1.19 3.39; O -0.44 0.22 5.10; O -0.92 -2.25 4.55; O 1.47 1.83 4.60; Si -4.21 -0.34 -3.54; Si -5.43 0.29 -1.37; Ti 0.55 1.04 -5.70; O -3.24 1.82 4.58; Si 0.50 1.33 5.80; Si 0.60 -1.69 -5.73; Si -1.86 -0.35 -5.72; Si 4.48 -0.92 4.01; Si 2.91 -0.35 -5.69; Si 5.30 -0.34 -3.64; Si -1.79 2.42 -5.72; Si -5.10 -0.93 4.01; O -5.96 -0.37 2.77; Si -1.78 -2.78 5.81; Si 2.96 2.44 -5.70; O -0.42 2.50 6.40; O 4.46 0.12 5.24; O 2.02 -1.65 6.37; Si 0.51 3.78 -5.74; Ti -4.21 1.04 -5.69; O -2.77 -1.66 6.41; O 1.43 0.77 6.99; Si -4.18 1.32 5.81; O -5.09 0.15 5.20; O -0.79 -3.27 6.98; O -3.23 0.82 7.01; Si 2.04 -0.59 7.60; Ti 5.32 1.04 -5.74; Ti -0.62 -1.03 -7.84; Si 1.79 0.35 -7.83; Si -0.67 1.70 -7.86; Si -2.71 -0.57 7.62; O -1.19 -0.41 8.12; Si -2.98 0.35 -7.83; Si 1.73 -2.43 -7.85; Si -0.35 3.58 7.60; Ti 1.74 3.09 -7.84; O 3.54 -0.38 8.13; Ti 4.13 -1.03 -7.83; O 1.17 -1.08 8.86; Si 4.08 1.71 -7.86; Si -0.33 -0.91 9.40; O -1.24 3.13 8.86; O -3.58 -1.02 8.88; Si -0.62 0.35 -9.98; O -5.95 -0.39 8.13; Si 6.55 0.34 -7.85; Ti 1.77 -1.04 -10.02; Si 1.75 1.66 -9.94; Si -0.60 -2.46 -9.94; O -0.81 -2.27 10.10; O 1.55 1.89 10.10; Si 4.41 -0.89 9.41; Ti -2.99 -1.04 -10.02; Ti -0.63 3.09 -10.03; Si -3.00 1.67 -9.94; O -0.44 0.24 10.58; Si -5.10 -0.87 9.42; O -3.20 1.88 10.10; Si 4.13 0.36 -9.97; Si -5.38 0.36 -9.97; O 4.29 0.26 10.59; O -5.21 0.26 10.60; Ti 1.20 1.37 11.88; Si -1.24 0.18 12.09; Si -1.59 -1.78 -11.97; Si 0.77 2.35 -11.97; Ti -1.16 -2.77 11.88; Ti -3.56 1.36 11.88; Si 3.17 -1.78 -11.97; Si 3.51 0.18 12.10; Si -6.01 0.17 12.10"}, "run_times": ["relaxations with the learned potential PET-MAD, which propose the guest's sites, 4 runs (96 to 108 atoms): 178 to 1,483 s each on 16 vCPUs (AMD EPYC).", "r²SCAN relaxation, 32 runs (96 to 109 atoms): 93 to 1,302 s each on 8 vCPUs (AMD EPYC, Intel Xeon).", "r²SCAN single point, with a search for lower electronic states, in the DFT code, 10 runs (96 to 109 atoms): 337 to 1,378 s each on 8 vCPUs (AMD EPYC, Intel Xeon).", "PBEsol stresses of the perfect crystal, for its lattice, in the DFT code (6 atoms): 76 s on 16 vCPUs (AMD EPYC).", "PBEsol single point, with a search for lower electronic states, in the DFT code, 4 runs (96 to 109 atoms): 206 to 313 s each on 8 vCPUs (AMD EPYC, Intel Xeon).", "RPBE stresses of the perfect crystal, for its lattice, in the DFT code (6 atoms): 59 s on 16 vCPUs (AMD EPYC).", "RPBE single point, with a search for lower electronic states, in the DFT code, 4 runs (96 to 109 atoms): 172 to 392 s each on 8 vCPUs (AMD EPYC).", "r²SCAN single point, with a search for lower electronic states, in the DFT code, 2 runs (108 to 109 atoms): 41 to 43 s each on one H200.", "r²SCAN single point, with a search for lower electronic states, in the DFT code (109 atoms): 37 s on one H100.", "PBEsol single point, with a search for lower electronic states, in the DFT code, in which at least one calculation stopped for want of memory: 61 s on 8 vCPUs (AMD EPYC).", "PBEsol single point, with a search for lower electronic states, in the DFT code (109 atoms): 24 s on one H100.", "PBEsol single point, with a search for lower electronic states, in the DFT code, 2 runs (108 to 109 atoms): 22 s each on one H200.", "RPBE single point, with a search for lower electronic states, in the DFT code, in which at least one calculation stopped for want of memory: 89 s on 8 vCPUs (AMD EPYC).", "RPBE single point, with a search for lower electronic states, in the DFT code (109 atoms): 27 s on one H100.", "RPBE single point, with a search for lower electronic states, in the DFT code, 2 runs (108 to 109 atoms): 23 to 28 s each on one H200."]}